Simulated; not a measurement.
{"formula": "FeCrV4O12", "space_group": "C2", "property": "orbital make-up of the electronic states", "method": {"name": "r²SCAN+U (U = 2.5 eV on Fe, 1 eV on Cr and 1 eV on V), with Löwdin's projections of the states", "program": "our DFT code", "known_error": "In our tests on eleven compounds of Cr to Ni, VASP's U, which acts on other orbitals than our DFT code's, gave the d states 1 to 9 points more of the valence edge, in one made the lowest empty state another band's, and moved the d states' centre up by up to 0.4 eV and the anion's p down by up to 0.6 in the five where those were compared, while another choice of orbitals often changes a share by 10 to 60% of itself."}, "notes": ["Our DFT code projects the states on free atoms' orbitals, made orthogonal by Löwdin's method, and our own script averages over energy, so counts and shares are approximate.", "A shell's centre is the mean energy of the middle 80% of its filled states, over all its element's atoms, and its marks are the means around their 10% and 90% points. Its count includes its share of the bonds, so a formally empty shell has one too.", "What a shell has below the lowest energy that is counted, as in the 2s bands of N, O and F, is left out, so its count can be short.", "Energies are from the valence-band top, and states are counted down to −12 eV. A shell may have gaps between its marks, so its centre is a mean and needn't be a level. Weight in a distant band can pull a mark far out, and the centre too.", "The U lowers the filled states of the shell that it acts on and raises the empty ones, so these figures depend on its size.", "The shares of the highest filled and the lowest empty state are means over any states that are degenerate with them. Those within 0.3 eV can differ, since a flatter band nearby can outweigh that state.", "The rest of the states lies in shells that aren't named, such as most elements' outer s, or in no orbital, as between the atoms. Most metals' empty p shells aren't projected on, so their neighbours' counts and shares take in part of that weight.", "The remaining notes are on the crystal's structure and ground state.", "In our tests on oxides, the gap in r²SCAN with a U missed measured ones by 0.5 eV on average, and was about as often too wide as too narrow.", "r²SCAN+U can choose the wrong magnetic order, or give one to a crystal that really has none."], "caution": "The crystal's structure or ground state is in some doubt; see the notes after the results.", "values": {"filled_shells": {"Fe 3d": {"electrons_per_atom": 5.6, "centre_eV": -6.87, "lower_mark_eV": -7.9, "upper_mark_eV": -3.0}, "Cr 3d": {"electrons_per_atom": 4.0, "centre_eV": -2.81, "lower_mark_eV": -5.7, "upper_mark_eV": -0.8}, "V 3d": {"electrons_per_atom": 2.9, "centre_eV": -4.27, "lower_mark_eV": -5.9, "upper_mark_eV": -0.6}, "O 2p": {"electrons_per_atom": 4.8, "centre_eV": -3.91, "lower_mark_eV": -5.8, "upper_mark_eV": -2.1}}, "shares_within_0.3_eV_of_the_valence_band_top_percent": {"V 3d": 73, "O 2p": 20, "Cr 3d": 2, "Fe 3d": 2, "the rest": 2}, "shares_within_0.3_eV_of_the_conduction_band_bottom_percent": {"Fe 3d": 57, "V 3d": 30, "O 2p": 9, "Cr 3d": 1, "the rest": 3}, "shares_of_the_highest_filled_state_percent": {"V 3d": 72, "O 2p": 22, "Cr 3d": 2, "Fe 3d": 1, "the rest": 2}, "shares_of_the_lowest_empty_state_percent": {"Fe 3d": 48, "V 3d": 41, "O 2p": 7, "Cr 3d": 1, "the rest": 3}}, "structure": {"cell": {"a": 10.23, "b": 8.988, "c": 5.461, "beta": 110.12}, "sites": [["Fe", "2a", 0, 0.0018, 0], ["Cr", "2b", 0, 0.8339, 0.5], ["V", "4c", 0.2111, 0.3166, 0.0348], ["V", "4c", 0.2175, 0.5263, 0.561], ["O", "4c", 0.0998, 0.9878, 0.3859], ["O", "4c", 0.11, 0.8381, 0.8782], ["O", "4c", 0.1316, 0.6852, 0.4602], ["O", "4c", 0.1418, 0.3863, 0.7278], ["O", "4c", 0.1571, 0.4182, 0.2394], ["O", "4c", 0.1686, 0.1288, 0.0572]], "relaxed_in": "r²SCAN+U (U = 2.5 eV on Fe, 1 eV on Cr and 1 eV on V)", "starting_structure": "a calculated one from the Alexandria database"}, "ground_state": {"method": "r²SCAN+U", "program": "our DFT code", "energy_above_hull_meV_per_atom": 48, "magnetic_order": "ferrimagnetic"}, "notes_on_the_results": {"notes": ["The remaining notes are on the crystal's structure and ground state.", "The electrons with a U may settle in several states, and this is the lowest that a search found in this cell."]}, "run_times": {"this_property": ["Our DFT code, r²SCAN+U single point with density of states (18 atoms, 80 k-points, 891-point k-mesh for the density of states, spin-polarised): 2.6 min on 16 vCPUs (AMD EPYC)."]}}